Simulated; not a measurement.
{"formula": "Pd3Cu2Au8", "space_group": "P2/m", "property": "Bader charges", "method": {"name": "r²SCAN, with Bader's analysis of the density", "program": "our DFT code", "known_error": "In our tests on over 100 crystals, our DFT code's and VASP's mean charges of an element differed by 0.01 e in the median, and by about 0.3 e at most, in perchlorates, where our DFT code's match a calculation with all the electrons."}, "notes": ["A Bader charge is not an oxidation state: in a salt it's usually smaller, and in an alloy it also counts how the atoms share the space.", "Our own script averages the atoms' charges, and gives any maximum of the density on a bond between two like atoms of a non-metal or metalloid to those atoms.", "Electrons between the atoms, as in an electride, count as an atom's unless the density has a maximum there.", "The values leave out spin–orbit coupling."], "values": {"mean_charges_e": {"Pd": 0.07, "Cu": 0.37, "Au": -0.12}, "mean_basin_volumes_Å3": {"Pd": 15.3, "Cu": 10.8, "Au": 18.2}}, "structure": {"cell": {"a": 6.404, "b": 4.039, "c": 8.449, "beta": 102.38}, "sites": [["Pd", "1a", 0, 0, 0], ["Pd", "2n", 0.2774, 0.5, 0.9224], ["Cu", "2m", 0.306, 0, 0.425], ["Au", "2m", 0.1087, 0, 0.6787], ["Au", "2m", 0.4368, 0, 0.1485], ["Au", "2n", 0.1522, 0.5, 0.2316], ["Au", "2n", 0.3916, 0.5, 0.6239]], "relaxed_in": "r²SCAN", "starting_structure": "a calculated one from the Alexandria database"}, "ground_state": {"method": "r²SCAN", "program": "our DFT code", "energy_above_hull_meV_per_atom": 51, "magnetic_order": "none"}, "run_times": {"this_property": ["Our DFT code, r²SCAN single point with Bader charges (13 atoms, 420 k-points): 21 s on 16 vCPUs (AMD EPYC)."]}}